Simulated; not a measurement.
{"formula": "CaCoO3", "space_group": "P-1", "property": "refractive index and optical absorption", "method": {"name": "r²SCAN+U by independent particles, moved to HSE06's gap, without excitons, local fields, phonons or spin–orbit coupling", "program": "dft", "known_error": "We have no test on magnets, and in our tests on 54 other crystals with direct gaps over 1.2 eV, it missed the refractive index measured below the gap by 3% on average."}, "notes": ["In a magnet one shift for all transitions is crude, and those within an ion's own shell, which colour many such crystals, are missing.", "The onsets share the error of HSE06's gap. In our tests on 44 magnetic insulators of 3d metals, HSE06 missed the measured gap, mostly an edge of absorption, by 0.7 eV on average, and was usually too wide.", "The remaining notes are on the crystal's structure and ground state.", "In our tests on oxides, the gap in r²SCAN with a U missed measured ones by 0.5 eV on average, and was about as often too wide as too narrow.", "r²SCAN+U can choose the wrong magnetic order, or give one to a crystal that really has none."], "structure": {"cell": {"a": 4.842, "b": 5.177, "c": 5.26, "alpha": 117.68, "beta": 102.16, "gamma": 90.53}, "sites": [["Ca", "2i", 0.2172, 0.6735, 0.3493], ["Co", "1a", 0, 0, 0], ["Co", "1d", 0.5, 0, 0], ["O", "2i", 0.1986, 0.1097, 0.7969], ["O", "2i", 0.2073, 0.6861, 0.8866], ["O", "2i", 0.3354, 0.1903, 0.3112]], "relaxed_in": "r²SCAN+U (U = 2.3 eV on Co)", "starting_structure": "a calculated one from the Alexandria database"}, "values": {"refractive_index_at_long_wavelengths": 2.38, "electronic_permittivity": 5.68, "refractive_index_at_589_nm": 2.58, "refractive_index_at_589_nm_by_polarisation": {"at 60° from c": 2.42, "at 28° from b": 2.48, "at 9° from a": 2.81}, "birefringence_at_long_wavelengths": 0.324, "birefringence_at_589_nm": 0.393, "abbe_number": 8.2, "onset_of_direct_absorption_at_1_per_μm_eV": 2.95, "onset_above_band_gap_eV": 0.14, "onset_of_direct_absorption_at_10_per_μm_eV": 3.17, "direct_absorption_at_589_nm_per_μm": 0, "efficiency_of_an_ideal_solar_cell_0.5_μm_thick_by_direct_absorption_percent": 5.2}, "ground_state": {"method": "r²SCAN+U", "program": "dft", "energy_above_hull_meV_per_atom": 100, "magnetic_order": "antiferromagnetic"}, "notes_on_the_results": {"notes": ["Every transition is moved up by 1.13 eV, which makes the least direct gap 2.86 eV, as in HSE06. The band gap in HSE06 is 2.81 eV, and without phonons nothing is absorbed between the two.", "The transition across r²SCAN+U's least direct gap is forbidden or nearly so: its Kane energy 2|p|²/m is under 0.01 eV. No transition at that point up to 3.0 eV higher has a mean Kane energy of 1 eV.", "Some polarisation reaches 1 per μm at 2.91 eV, and at 3.01 eV all of them do, a spread of 0.10 eV. The first polarisation lies at 29° from b and the last at 41° from c, 81° apart.", "Up to 10 eV, the mean ε₂, smoothed by 0.1 eV, has peaks of 10 at 4.5 eV and 4.1 at 6.6 eV.", "Sunlight (AM1.5G) offers 3.0 mA/cm² above the band gap of 2.81 eV, of which a film 500 nm thick on a mirror, with no reflection at its front, absorbs 2.3 by direct transitions. With only the radiative loss of a perfect absorber with that gap, a film's efficiency would be 5.2%."]}, "run_times": {"this_property": ["HSE06 single point with band energies (20 atoms, 32 k-points, bands at 7 k-points, spin-polarised): 1.8 min on 16 vCPUs (AMD EPYC).", "r²SCAN+U single point with independent-particle optics (20 atoms, 189 k-points, 183 bands, k·p interpolation between the k-points, spin-polarised): 2.2 min on 16 vCPUs (AMD EPYC).", "r²SCAN+U single point with independent-particle optics (20 atoms, 189 k-points, 1 k-point for the optics, 68 empty bands, spin-polarised): 3.0 min on 16 vCPUs (AMD EPYC).", "Together these used 1.9 vCPU-hours."]}}